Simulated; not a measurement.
{"formula": "Fe14CoNi", "space_group": "Cmmm", "property": "Bader charges", "method": {"name": "r²SCAN, with Bader's analysis of the density", "program": "our DFT code", "known_error": "In our tests on over 100 crystals, our DFT code's and VASP's mean charges of an element differed by 0.01 e in the median, and by about 0.3 e at most, in perchlorates, where our DFT code's match a calculation with all the electrons."}, "notes": ["Sites are numbered by element in the order of the structure's list, and are given only where an element's atoms differ by 0.05 e or more.", "A Bader charge is not an oxidation state: in a salt it's usually smaller, and in an alloy it also counts how the atoms share the space.", "Our own script averages the atoms' charges, and gives any maximum of the density on a bond between two like atoms of a non-metal or metalloid to those atoms.", "Electrons between the atoms, as in an electride, count as an atom's unless the density has a maximum there.", "The remaining notes are on the crystal's structure and ground state.", "r²SCAN puts the magnetic metals Cr, Fe and Co too low in energy beside many of their compounds, so one that has been made can seem unstable, most of all where that element is among its competing phases.", "r²SCAN can give a metal moments that are too large, or that the real one lacks, and can choose the wrong order."], "structure": {"cell": {"a": 5.691, "b": 8.082, "c": 8.07}, "sites": [["Fe", "2a", 0, 0, 0], ["Fe", "2b", 0.5, 0, 0], ["Fe", "4e", 0.25, 0.25, 0], ["Fe", "4f", 0.25, 0.25, 0.5], ["Fe", "8n", 0, 0.2489, 0.2498], ["Fe", "8o", 0.2528, 0, 0.2517], ["Co", "2c", 0.5, 0, 0.5], ["Ni", "2d", 0, 0, 0.5]], "relaxed_in": "r²SCAN", "starting_structure": "a calculated one from the Alexandria database"}, "values": {"mean_charges_e": {"Fe": 0.05, "Co": -0.25, "Ni": -0.43}, "charges_of_unlike_sites_e": {"Fe1": 0.01, "Fe2": -0.01, "Fe3": 0.01, "Fe4": 0.17, "Fe5": -0.01, "Fe6": 0.09}, "mean_basin_volumes_Å3": {"Fe": 11.5, "Co": 12.0, "Ni": 12.4}}, "ground_state": {"method": "r²SCAN", "program": "our DFT code", "energy_above_hull_meV_per_atom": 5, "magnetic_order": "ferromagnetic"}, "run_times": {"this_property": ["Our DFT code, r²SCAN single point with Bader charges (16 atoms, 1,152 k-points, spin-polarised): 2.2 min on 16 vCPUs (AMD EPYC)."]}}